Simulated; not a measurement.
{"formula": "Sr10CoFe4Mo5O30", "space_group": "P-1", "property": "magnetic ground state among collinear orders", "method": {"name": "r²SCAN+U (U = 2.3 eV on Co, 2.5 eV on Fe and 2.7 eV on Mo)", "program": "dft", "known_error": "On oxides and halides with a U in our tests, it told rightly whether a magnet has a net moment or is an antiferromagnet in 158 of 184, missed measured ordered moments by 0.3 μB on average, and gave an order to 10 of 11 that really have none. Its competing phases and elements may have used any of our builds. Put on one zero, their energies agreed within 0.13 meV per atom in nine of ten, but about one magnetic run in fifty ended in another state."}, "notes": ["The moments are spins alone, and a site's is that within a sphere whose radius is about 0.4 of its atom's shortest bond.", "A label such as Fe1 counts that element's sites, in the structure's order.", "In our tests on oxides, the gap in r²SCAN with a U missed measured ones by 0.5 eV on average, and was about as often too wide as too narrow."], "caution": "Some of these results are doubtful; see the notes after them.", "values": {"magnetic_order": "antiferromagnetic", "kind_of_order_is_decided_in_this_method": true, "net_moment_μB_per_formula_unit": 0.0, "site_moments_μB": {"Co": [2.61, -2.61], "Fe1": [3.53, -3.53], "Fe2": [3.54, -3.54], "Mo1": [0.05, -0.05], "Mo2": [0.05, -0.05], "O2": [0.04, -0.04], "O3": [0.04, -0.04], "O4": [0.05, -0.05], "O5": [0.04, -0.04], "O6": [0.04, -0.04], "O7": [0.05, -0.05], "O8": [0.05, -0.05], "O9": [0.04, -0.04], "O10": [0.04, -0.04], "O11": [0.04, -0.04], "O12": [0.05, -0.05], "O13": [0.03, -0.03], "O14": [0.04, -0.04], "O15": [0.05, -0.05]}, "list_of_orders": [{"order": "the ground state's order (spins opposed in none of the Fe2–Fe2 pairs at 5.56 Å, all of the Fe1–Fe2 pairs at 5.56 Å, none of the Co–Fe1 pairs at 5.56 Å and none of the Fe1–Fe2 pairs at 5.61 Å)", "energy_meV_per_magnetic_atom": -8.8}, {"order": "spins opposed in none of the Fe2–Fe2 pairs at 5.56 Å, all of the Fe1–Fe2 pairs at 5.56 Å, all of the Co–Fe1 pairs at 5.56 Å and none of the Fe1–Fe2 pairs at 5.61 Å", "energy_meV_per_magnetic_atom": -8.4}, {"order": "spins opposed in all of the Fe2–Fe2 pairs at 5.56 Å, all of the Fe1–Fe2 pairs at 5.56 Å, half of the Co–Fe1 pairs at 5.56 Å and all of the Fe1–Fe2 pairs at 5.61 Å", "energy_meV_per_magnetic_atom": -6.2}, {"order": "Co opposed to Fe (spins opposed in none of the Fe2–Fe2 pairs at 5.56 Å, none of the Fe1–Fe2 pairs at 5.56 Å, all of the Co–Fe1 pairs at 5.56 Å and none of the Fe1–Fe2 pairs at 5.61 Å)", "energy_meV_per_magnetic_atom": -2.2}, {"order": "parallel spins", "energy_meV_per_magnetic_atom": 0}]}, "structure": {"cell": {"a": 7.866, "b": 9.668, "c": 9.802, "alpha": 81.57, "beta": 66.35, "gamma": 65.97}, "sites": [["Sr", "2i", 0.0492, 0.101, 0.2981], ["Sr", "2i", 0.1463, 0.2998, 0.9016], ["Sr", "2i", 0.2506, 0.5008, 0.5005], ["Sr", "2i", 0.3504, 0.6993, 0.0978], ["Sr", "2i", 0.4469, 0.8991, 0.7023], ["Co", "1a", 0, 0, 0], ["Fe", "2i", 0.1997, 0.3994, 0.2017], ["Fe", "2i", 0.4008, 0.8008, 0.3986], ["Mo", "1d", 0.5, 0, 0], ["Mo", "2i", 0.0998, 0.1992, 0.5998], ["Mo", "2i", 0.2997, 0.5995, 0.7997], ["O", "2i", 0.0045, 0.6062, 0.3048], ["O", "2i", 0.0338, 0.635, 0.8178], ["O", "2i", 0.0539, 0.1066, 0.7926], ["O", "2i", 0.144, 0.2959, 0.4114], ["O", "2i", 0.1691, 0.7681, 0.3793], ["O", "2i", 0.1965, 0.7934, 0.8953], ["O", "2i", 0.1985, 0.0099, 0.5056], ["O", "2i", 0.2373, 0.0306, 0.0172], ["O", "2i", 0.2532, 0.5072, -0.0075], ["O", "2i", 0.3455, 0.6961, 0.6078], ["O", "2i", 0.3669, 0.1662, 0.5827], ["O", "2i", 0.3944, 0.1946, 0.0978], ["O", "2i", 0.3963, 0.4084, 0.7068], ["O", "2i", 0.435, 0.4335, 0.2205], ["O", "2i", 0.4546, 0.9052, 0.1901]], "relaxed_in": "r²SCAN+U (U = 2.3 eV on Co, 2.5 eV on Fe and 2.7 eV on Mo)", "starting_structure": "a calculated one from the Materials Project"}, "ground_state": {"method": "r²SCAN+U", "program": "dft", "energy_above_hull_meV_per_atom": 12}, "notes_on_the_results": {"notes": ["By their coarse meshes of k-points, the list's energies can be several meV off.", "By learned potentials' estimate, a mixture with Sr₂₀CoFe₉Mo₁₀O₆₀ (from the Materials Project, space group P-1), which is not calculated here, lies about 4 meV per atom below the lowest calculated mixture of competing phases. That is too little for an estimate to count, so the energy above the hull may be too low. The estimate rests on a structure that a learned potential relaxed, and DFT didn't.", "The lowest calculated mixture of competing phases rests on the fitted energy of Co, with which that metal's compounds are usually off by 0.1 eV for each of its atoms, and seldom by over 0.3. Alloys and other metal-rich compounds of Co are left out in r²SCAN+U, and one of them might lower the mixture.", "Spins are opposed in all of the Fe1–Fe2 pairs at 5.56 Å and in none of the Co–Fe1 pairs at 5.56 Å.", "This is the lowest state found from 39 collinear starts. The list's distances and energies, per Co or Fe atom, are from rougher runs with fewer k-points, on the structure relaxed from parallel spins. With the full k-points, and relaxed only where that promised a gain, this state lies 8.8 meV per Co or Fe atom below parallel spins. Relaxing this order promised next to no gain, so its structure is the one to which the parallel start relaxed. The list leaves out further states, from −5.8 up.", "The electrons with a U may settle in several states, and this is the lowest that a search found in this cell."]}}